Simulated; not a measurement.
{"formula": "Nd2Be2SiO7", "space_group": "P-42_1m", "property": "large polarons", "method": {"name": "r²SCAN, by Fröhlich's model and Feynman's solution of it, from the band masses, the Born charges and the vibrations at Γ", "program": "our DFT code", "known_error": "In our tests on six simple semiconductors and halides, the electrons' coupling lay within 20% of the value that follows from measurements in five (listed by Devreese, arXiv:cond-mat/0004497) and was half of it in CuCl (whose measured phonon we took from memory), and holes, edges of d or f bands and compounds of Pb, Bi or Po weren't tested; none of those tests used our PAW files with 4f in the core."}, "notes": ["With 4f held in the core, the band edges are those of the other electrons, and the real crystal may have a 4f level between them.", "Masses are in electron masses, at the polar phonons' energy from each band edge, and α is the Fröhlich coupling. The model leaves out short-range forces, which can trap a carrier whatever its α.", "The remaining notes are on the crystal's structure and ground state.", "Nd is calculated as trivalent, with its 4f electrons held in the core, so their moment and levels are left out. Its PAW file is pslibrary's, regenerated with an added f projector that was set by agreement with VASP.", "The gap in r²SCAN is usually too narrow, but the 4f levels that are left out, above all Pr's and Tb's, can really lie inside a wide gap, and make the real one narrower still."], "values": {"electron_frohlich_coupling": 2.37, "electron_polaron_binding_meV": 179, "electron_polaron_mass_m_e": 1.3, "hole_frohlich_coupling": null, "hole_polaron_binding_meV": null, "hole_polaron_mass_m_e": null, "mean_longitudinal_polar_phonon_meV": 73}, "structure": {"cell": {"a": 7.471, "c": 4.872}, "sites": [["Nd", "4e", 0.1604, 0.6604, 0.494], ["Be", "4e", 0.365, 0.865, 0.0359], ["Si", "2a", 0, 0, 0], ["O", "2c", 0, 0.5, 0.8312], ["O", "4e", 0.3592, 0.8592, 0.7128], ["O", "8f", 0.0766, 0.1641, 0.8103]], "relaxed_in": "r²SCAN", "starting_structure": "a measured one from the Crystallography Open Database"}, "ground_state": {"method": "r²SCAN", "program": "our DFT code", "energy_above_hull_meV_per_atom": 0, "magnetic_order_without_4f_moments": "none"}, "notes_on_the_results": {"notes": ["ε∞ is 3.49 and ε₀ is 10.3, and 1/ε∞ − 1/ε₀, as a mean over directions, is 0.189. The longitudinal polar modes that screen most lie between 35 and 129 meV. One mean stands for them only roughly.", "Electrons, at Γ: the conductivity mass is 0.78, and α uses ⟨√m⟩² = 0.78. Summed over the polar modes, α is 2.37, and with a mean phonon of 73 meV the length √(ħ/2mω) is 8.2 Å. The polaron is bound by 179 meV, and its mass is 1.3.", "Holes, at Γ: the conductivity mass is 4.3, and α uses ⟨√m⟩² = 4.7. Summed over the polar modes, α is 5.78, and with a mean phonon of 73 meV the length √(ħ/2mω) is 3.3 Å. The polaron is bound by 468 meV, and its mass is 30. The polaron's binding and mass are unsure, since so strongly coupled a carrier may well trap itself and hop, which a large polaron's model doesn't describe. None of these numbers for the holes counts as a value, since in r²SCAN another valley at A, or a flat stretch of the band, lies within 0.05 eV of their edge, and the model leaves that out."]}, "run_times": {"this_property": ["Our DFT code, r²SCAN DFPT Γ-point phonons, permittivity and Born charges with their ground state (24 atoms, 45 k-points, 96-point k-mesh for the field's response in a reduced basis): 6.6 min on 16 vCPUs (Intel Xeon).", "Our DFT code, r²SCAN single point with band energies (24 atoms, 45 k-points, bands at 49 k-points): 13 s on 16 vCPUs (AMD EPYC).", "Our DFT code, r²SCAN single point with band energies, 3 runs (24 atoms, 45 k-points, bands at 3 k-points): 11 to 18 s each on 4 vCPUs (Intel Xeon), summing to 47 s.", "Together these used 1.9 vCPU-hours."]}}